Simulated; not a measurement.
{"formula": "LaAg8Zn4", "space_group": "I4/mmm", "property": "core-level shift in X-ray photoemission", "of": {"line": "La 3d", "reference": "fcc lanthanum, in space group 225"}, "method": {"name": "r²SCAN without spin–orbit coupling, with a core electron lifted to the Fermi level on one atom in a supercell of 39 atoms, and the valence electrons relaxed (ΔSCF). Our own script subtracts the reference crystal's result", "program": "VASP 6.6.1", "known_error": "We have set no line of La against a measurement, and it may miss by more than other elements' did. In our tests on 43 lines of metals it missed the measured shifts by 0.3 eV on average, and Pd's and Pt's in intermetallics were about 0.6 too high."}, "notes": ["A real line of La is often split, since a hole can change the filling of the f shell or couple to it, and this gives only one energy for it. The shell needn't screen the hole here as it does in the reference, which can itself shift the line by 1 eV or more. In our tests, a second code's shift was 0.7 eV lower than VASP's for La in LaN, and 1.2 for Ce in CeO₂.", "A positive shift is a higher binding energy than the reference's. The initial-state part is from the level's depth in the ground state, and the screening part is positive where the hole is screened less well than in the reference. Satellites, vibrations and surfaces are left out.", "The level's depth is from the crystal's own cell, and the screening part from two runs of the supercell with the same settings, with the hole and without. There the hole's atom is a species of its own, and the others may have softer PAW files.", "The reference was calculated at its structure as relaxed in r²SCAN."], "values": {"binding_energy_shift_eV": 0.3, "initial_state_part_eV": 0.34, "screening_part_eV": -0.04, "counted_from": "the Fermi level", "reference_counted_from": "the Fermi level"}, "structure": {"cell": {"a": 9.413, "c": 5.205}, "sites": [["La", "2a", 0, 0, 0], ["Ag", "8i", 0.3505, 0, 0], ["Ag", "8j", 0.28, 0.5, 0], ["Zn", "8f", 0.25, 0.25, 0.25]], "relaxed_in": "r²SCAN", "starting_structure": "a calculated one from the Open Quantum Materials Database"}, "ground_state": {"method": "r²SCAN", "program": "our DFT code", "energy_above_hull_meV_per_atom": 0, "magnetic_order": "none"}, "notes_on_the_results": {"notes": ["Only the shift is given, since we have no measured line of the reference to set a scale."]}, "run_times": {"this_property": ["VASP, r²SCAN ground state with its core levels, 2 runs: 25 s (1 atom, 18×18×18 k-mesh) and 4.1 min (13 atoms, 384 k-points) on 16 vCPUs (AMD EPYC).", "VASP, r²SCAN ΔSCF core-level binding energy from a ground state and a core-hole run, 2 runs: 32 min (27 atoms, 3×3×3 k-mesh) and 2.1 h (39 atoms, 32 k-points) on 16 vCPUs (AMD EPYC).", "Together these used 43 vCPU-hours.", "Its runs, timed or not, include those on its reference."]}}